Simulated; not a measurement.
{"title": "Alkene elimination, on α-cristobalite SiO₂(101) with 4.9 single silanols per nm²: first Mo(NtBu)₂(NMe₂)₂ binds at O–H and loses NMe₂ as HNMe₂; and in this step the grafted group's NtBu loses an alkene", "sort": "alkene elimination", "process": "Steps of this sort occur in a precursor's thermal decomposition, as in chemical vapour deposition. These molecules and this surface are one of many combinations that were calculated for comparison, and need not be a working process.", "equation": "O–Mo(NtBu)₂(NMe₂)* → O–Mo(NtBu)(NMe₂)(NH)* + Me₂C=CH₂", "notation": "A star marks what is bound to the surface. The atoms before a grafted atom count the surface's hydrogens that its ligands have taken, and it may be bonded to more. NtBu is tert-butylimido and NMe₂ is dimethylamido.", "surface": "α-cristobalite SiO₂(101) with 4.9 single silanols per nm², carrying the product of O–H* + Mo(NtBu)₂(NMe₂)₂ → O–Mo(NtBu)₂(NMe₂)* + HNMe₂. Its Mo atom is bonded to one O of the face's own", "molecules": ["Mo(NtBu)₂(NMe₂)₂, bis(tert-butylimido)bis(dimethylamido)molybdenum"], "series": [{"series": "on α-cristobalite SiO₂(101) with 4.9 single silanols per nm²: first M(NtBu)₂(NMe₂)₂ binds at O–H and loses NMe₂ as HNMe₂; and in this step the grafted group's NtBu loses an alkene", "what_changes": "the central atom M", "here": "Mo"}], "method": {"slab": "The slab was cut from the bulk crystal, with two sheets of tetrahedra. Its lowest layers are held at the bulk's places, and their cut bonds are capped with H. Its top was annealed with the learned potential PET-MAD-S 1.6, and r²SCAN+rVV10 then chose among several forms. The cell has r²SCAN+rVV10's own lattice constants. For this record DFT relaxed all but the 40 held atoms of the slab's 149 (MoSi₃₂C₁₀H₃₉N₃O₆₄), in a periodic cell of 12.86 by 12.86 Å at 99° (1.63 nm²) that is 27.5 Å high.", "dft": "Plane-wave PAW DFT in our DFT code, with a cutoff of 540 eV (around which the plane waves fade out), the Γ point alone, Gaussian smearing of 0.01 eV and a dipole correction. Each gas is one molecule in a box, at the same cutoff. Structures were converged on r²SCAN+rVV10's own forces, to 0.03 eV/Å unless a doubt says otherwise, by our optimiser, in which a learned potential only chooses the next point. Each energy is then a single point with a search for lower electronic states, magnetic ones included. The values in HSE06-D3(BJ), rev-vdW-DF2, RPBE and ωB97M-V are such single points on r²SCAN+rVV10's structures, and not those methods' own minima or saddles. RPBE has no dispersion term, so can put a state that dispersion binds, as it does a large adsorbed molecule, far too high.", "search": "Paths were searched with the potential PET-MAD (PET-MAD-S 1.6, learned from r²SCAN without spin), with D3(BJ) added. From 4 choices of reacting atoms it relaxed 217 poses with the bonds half made, tried to climb from 32 of them to saddles, and drove the bonds from 20 other starts, and found 30 paths, repeats included. The choices were of these sorts: through a ring of four atoms; with the hydrogen passed on by an OH bonded to one Si. A second learned potential made 158 further searches for saddles. The path that is given began as the second potential's proposal. 8 of the lowest paths were then tried in DFT. The record gives one that runs downhill from the gas if there is one, and otherwise the lowest, preferring those without side reactions. Each saddle has a negative curvature in DFT, and was followed down on both sides. A lower path, or another reaction altogether, may exist.", "zero_point_terms": "They are harmonic, from the vibrations of 18 atoms at and around the reacting bonds, with all the others held. Each is for r²SCAN+rVV10's own states, and needn't suit a method whose value is between others.", "warnings": "The optimiser's points go through the program's interface for dynamics, which can warn of a trajectory's energy whenever the search jumps to an unrelated structure. A real change of electronic state at a given structure shows against its single point, and is then listed as a doubt."}, "known_errors": ["This sort of step hasn't been checked against measurements. Where 17 of our saddles' energies from the gas were set against experiments, mostly for small molecules on silicon and metals, r²SCAN+rVV10 was off by 0.38 eV on average (70% of their mean size), and too low in 16. On the same structures the error was 0.30 eV (55%) in rev-vdW-DF2, 0.28 eV (51%) in RPBE.", "In 97 random steps of this kind, searched with one potential, a second search with twice the tries found a path more than 0.1 eV lower, or one with no barrier, in 16, where barriers averaged 0.9 eV. Three slower ones hadn't ended, and neither search can find a mechanism that wasn't among its routes.", "On our structures, mostly of non-metals, VASP's single points repeated 133 of r²SCAN+rVV10's barriers to 0.008 eV on average (1% of their mean size), and 159 reaction energies to 0.012 eV (1%). A finer k-mesh moved such values by under 0.01 eV on average (under 1%), and by 0.17 eV at most.", "Energies are electronic ones, extrapolated to no smearing, with no zero-point, thermal or entropy terms and no spin–orbit coupling. They hold for this slab and coverage, and the slab's size wasn't varied for this case."], "doubts": ["Some of these results are doubtful; see the notes after them."], "reacting_bonds": {"site_and_mechanism": "with the hydrogen passed on by an OH bonded to one Si", "bonds_to_form": ["O104–H132", "N131–H108"], "bonds_to_break": ["N131–C128", "C127–H132", "O104–H108"]}, "outcome": "Two saddles were found on the path. The path's largest rise is from intermediate 1 to the products apart.", "values": [{"quantity": "barrier", "definition": "The energy of saddle 2 less that of intermediate 1. It's the path's largest rise from a minimum to a later saddle. In HSE06-D3(BJ) and RPBE, another of the path's saddles or minima gives a larger value, which is the one given.", "eV": {"r²SCAN+rVV10": 2.2, "HSE06-D3(BJ)": 2.46, "rev-vdW-DF2": 2.14, "RPBE": 2.75, "ωB97M-V": 2.39}, "agreement": "The slab's 4 methods with dispersion span 0.32 eV, or 15% of r²SCAN+rVV10's value.", "zero_point_term_to_add_eV": {"r²SCAN+rVV10": -0.24}}, {"quantity": "reverse barrier", "definition": "The energy of saddle 1 less that of intermediate 1. It's the largest such rise on the way back from the path's end. In RPBE, another of the path's saddles or minima gives a larger value, which is the one given.", "eV": null, "withheld_because": ["The largest rise on the way back undoes a change that came before the step's own saddle, so it isn't the equation's reverse."]}, {"quantity": "largest rise", "definition": "Each method's own largest rise from one state to a later one, between the reactants and the products, among the states that it calculated. In r²SCAN+rVV10 it's from intermediate 1 to the products apart.", "eV": {"r²SCAN+rVV10": 2.24, "HSE06-D3(BJ)": 2.46, "rev-vdW-DF2": 2.15, "RPBE": 2.75, "ωB97M-V": 2.39}, "agreement": "The slab's 4 methods with dispersion span 0.31 eV, or 14% of r²SCAN+rVV10's value.", "zero_point_term_to_add_eV": {"r²SCAN+rVV10": -0.18}}, {"quantity": "reaction energy", "definition": "The energy of the products apart less that of the surface before the step. It's negative where the step releases energy. The surface after was relaxed from this path's end, and may not be in its lowest form.", "eV": {"r²SCAN+rVV10": 2.14, "HSE06-D3(BJ)": 2.32, "rev-vdW-DF2": 2.09, "RPBE": 1.71, "ωB97M-V": 2.14}, "agreement": "The slab's 4 methods with dispersion agree on the sign, and span 0.23 eV, or 11% of r²SCAN+rVV10's value. RPBE, without dispersion, has the same sign as r²SCAN+rVV10.", "zero_point_term_to_add_eV": {"r²SCAN+rVV10": -0.14}}, {"quantity": "reaction energy to the lowest product found", "definition": "The same equation's energy, to the lowest product of a separate search over sites and conformers, which a learned potential proposed and DFT relaxed. No path to that product was calculated. This case's series take this value. Its route or site, before it relaxed: through a ring of four atoms. In it N117 is bonded to H119 and Mo112; H119 is bonded to N117.", "eV": {"r²SCAN+rVV10": 1.32, "HSE06-D3(BJ)": 1.35, "rev-vdW-DF2": 1.22, "RPBE": 0.39, "ωB97M-V": 1.28}, "agreement": "The slab's 4 methods with dispersion agree on the sign, and span 0.13 eV, or 10% of r²SCAN+rVV10's value. RPBE, without dispersion, has the same sign as r²SCAN+rVV10."}, {"quantity": "reaction energy before anything leaves", "definition": "The energy of the path's end less that of the surface before the step.", "eV": {"r²SCAN+rVV10": 1.58, "HSE06-D3(BJ)": 1.72, "rev-vdW-DF2": 1.58, "RPBE": 1.96, "ωB97M-V": 1.57}, "agreement": "The slab's 4 methods with dispersion agree on the sign, and span 0.15 eV, or 9% of r²SCAN+rVV10's value. RPBE, without dispersion, has the same sign as r²SCAN+rVV10.", "zero_point_term_to_add_eV": {"r²SCAN+rVV10": -0.09}}, {"quantity": "desorption energy of what leaves", "definition": "The energy of the products apart less that of the path's end. It includes the surface's relaxation afterwards, and no barrier to it was searched for.", "eV": {"r²SCAN+rVV10": 0.56, "HSE06-D3(BJ)": 0.59, "rev-vdW-DF2": 0.51, "RPBE": -0.25, "ωB97M-V": 0.57}, "agreement": "The slab's 4 methods with dispersion agree on the sign, and span 0.08 eV, or 14% of r²SCAN+rVV10's value. RPBE, without dispersion, has the opposite sign to r²SCAN+rVV10.", "zero_point_term_to_add_eV": {"r²SCAN+rVV10": -0.05}}], "rate_constants": {"about": "log₁₀ of rates in s⁻¹ over one saddle at one site, by harmonic transition-state theory. Each takes its method's energies, and r²SCAN+rVV10's quantum vibrations of the atoms that the zero-point terms cover, with those under 50 cm⁻¹ raised to that. The spread is that of the methods with dispersion. It isn't the whole error, since tunnelling, other paths, anharmonic motion and the other atoms' entropy are left out. None is given where a barrier is too low for the theory, or from a molecule that the method binds by under 3kT. They haven't been checked against measurements, and aren't rates of growth or etching.", "tables": [{"of": "From intermediate 1 over saddle 2. In HSE06-D3(BJ) and RPBE another saddle or minimum gives a larger rise, so there the step is probably slower.", "rates": [{"celsius": 100, "log10_per_second": {"r²SCAN+rVV10": -13.3, "HSE06-D3(BJ)": -15.5, "rev-vdW-DF2": -12.5, "RPBE": -17.0, "ωB97M-V": -15.9}, "spread_in_decades": 3.4}, {"celsius": 200, "log10_per_second": {"r²SCAN+rVV10": -7.5, "HSE06-D3(BJ)": -9.3, "rev-vdW-DF2": -6.9, "RPBE": -10.5, "ωB97M-V": -9.6}, "spread_in_decades": 2.7}, {"celsius": 300, "log10_per_second": {"r²SCAN+rVV10": -3.8, "HSE06-D3(BJ)": -5.3, "rev-vdW-DF2": -3.3, "RPBE": -6.3, "ωB97M-V": -5.5}, "spread_in_decades": 2.2}, {"celsius": 400, "log10_per_second": {"r²SCAN+rVV10": -1.1, "HSE06-D3(BJ)": -2.4, "rev-vdW-DF2": -0.7, "RPBE": -3.2, "ωB97M-V": -2.6}, "spread_in_decades": 1.9}]}]}, "notes": ["Where two minima follow each other on the path, the saddle between them wasn't located. They can differ in conformation or in bonding."], "states": {"about": "All of these are r²SCAN+rVV10's, unless a key names another method. An atom's number is its place in the cell, and a bonded neighbour is any atom within about 1.3 times the sum of the covalent radii, which at a saddle can be a mere contact. Energies count from the surface before the step, with any arriving gas far away. An imaginary wavenumber is from DFT's curvature along a direction that the optimiser's model gave, so its size is a lower limit. Stiff vibrations are the harmonic ones above 1300 cm⁻¹, of the atoms around the reacting bonds alone. A slab's gap and edges are those of the whole thin slab at its k-points, surface states and underside included, so they aren't the material's own. Where a molecule has no bound empty level, its LUMO is a state of its box. The dipole is the whole cell's, and is positive where its positive end is on top.", "in_order": [{"state": "the surface before the step", "is": "a minimum", "energy_eV": 0.0, "lengths_Å": {"O104–H132": 5.96, "N131–H108": 3.27, "N131–C128": 1.44, "C127–H132": 1.09, "O104–H108": 0.96}, "bonded_neighbours_Å": {"O104": "H108 0.96, Si81 1.62", "H108": "O104 0.96", "C127": "H133 1.09, H132 1.09, H134 1.09, C128 1.53", "C128": "N131 1.44, C129 1.53, C127 1.53, C130 1.53", "N131": "C128 1.44, Mo112 1.74", "H132": "C127 1.09"}, "bader_charges_e": {"O104": -1.45, "H108": 0.61, "C127": 0.04, "C128": 0.44, "N131": -1.15, "H132": -0.01}, "gap_eV": {"r²SCAN+rVV10": 3.62, "HSE06-D3(BJ)": 4.5}, "band_edges_from_the_vacuum_eV": {"r²SCAN+rVV10": {"highest_filled": -5.55, "lowest_empty": -1.92}, "HSE06-D3(BJ)": {"highest_filled": -6.11, "lowest_empty": -1.61}}, "dipole_e_Å": 0.54}, {"state": "the path's start", "is": "a minimum", "energy_eV": 0.0, "lengths_Å": {"O104–H132": 3.14, "N131–H108": 3.19, "N131–C128": 1.44, "C127–H132": 1.09, "O104–H108": 0.96}}, {"state": "saddle 1", "is": "a saddle", "energy_eV": 0.73, "lengths_Å": {"O104–H132": 3.43, "N131–H108": 1.29, "N131–C128": 1.46, "C127–H132": 1.09, "O104–H108": 1.21}, "angles_deg": {"C127–H132–O104": 99, "H108–O104–H132": 35, "C128–N131–H108": 124, "O104–H108–N131": 149}, "imaginary_wavenumber_per_cm": 1171, "bonded_neighbours_Å": {"O104": "H108 1.21, Si81 1.59", "H108": "O104 1.21, N131 1.29", "C127": "H132 1.09, H133 1.09, H134 1.09, C128 1.53", "C128": "N131 1.46, C127 1.53, C130 1.53, C129 1.53", "N131": "H108 1.29, C128 1.46, Mo112 1.82", "H132": "C127 1.09"}, "bader_charges_e": {"O104": -1.54, "H108": 0.59, "C127": 0.04, "C128": 0.42, "N131": -1.22, "H132": 0.01}, "gap_eV": {"r²SCAN+rVV10": 3.29, "HSE06-D3(BJ)": 4.21}, "dipole_e_Å": 0.89}, {"state": "intermediate 1", "is": "a minimum", "energy_eV": -0.09, "lengths_Å": {"O104–H132": 4.26, "N131–H108": 1.02, "N131–C128": 1.47, "C127–H132": 1.09, "O104–H108": 2.16}, "bonded_neighbours_Å": {"O104": "Si81 1.59, Mo112 2.03", "H108": "N131 1.02", "C127": "H133 1.09, H134 1.09, H132 1.09, C128 1.53", "C128": "N131 1.47, C130 1.52, C129 1.53, C127 1.53", "N131": "H108 1.02, C128 1.47, Mo112 1.95", "H132": "C127 1.09"}, "bader_charges_e": {"O104": -1.49, "H108": 0.4, "C127": 0.04, "C128": 0.41, "N131": -1.18, "H132": -0.01}, "gap_eV": {"r²SCAN+rVV10": 2.66, "HSE06-D3(BJ)": 3.58}, "dipole_e_Å": 0.89, "other_bonds_since_the_reactants": "O104–Mo112 formed"}, {"state": "intermediate 2", "is": "a minimum", "energy_eV": -0.09, "lengths_Å": {"O104–H132": 3.75, "N131–H108": 1.02, "N131–C128": 1.48, "C127–H132": 1.09, "O104–H108": 3.58}, "other_bonds_since_the_reactants": "O104–Mo112 formed"}, {"state": "saddle 2", "is": "a saddle", "energy_eV": 2.1, "lengths_Å": {"O104–H132": 1.4, "N131–H108": 1.03, "N131–C128": 2.78, "C127–H132": 1.26, "O104–H108": 3.37}, "angles_deg": {"C127–H132–O104": 175, "H108–O104–H132": 80, "C128–N131–H108": 116, "O104–H108–N131": 59}, "imaginary_wavenumber_per_cm": 332, "bonded_neighbours_Å": {"O104": "Si81 1.62, Mo112 2.18", "H108": "N131 1.03", "C127": "H134 1.09, H133 1.09, H132 1.26, C128 1.40", "C128": "C127 1.40, C129 1.48, C130 1.48", "N131": "H108 1.03, Mo112 1.80", "H132": "C127 1.26"}, "bader_charges_e": {"O104": -1.46, "H108": 0.36, "C127": -0.15, "C128": 0.03, "N131": -1.04, "H132": 0.39}, "gap_eV": {"r²SCAN+rVV10": 2.51, "HSE06-D3(BJ)": 3.38}, "dipole_e_Å": 0.76, "other_bonds_since_the_reactants": "O104–Mo112 formed"}, {"state": "the path's end", "is": "a minimum", "energy_eV": 1.58, "lengths_Å": {"O104–H132": 0.99, "N131–H108": 1.03, "N131–C128": 3.7, "C127–H132": 2.09, "O104–H108": 3.52}, "bonded_neighbours_Å": {"O104": "H132 0.99, Si81 1.65, Mo112 2.40", "H108": "N131 1.03", "C127": "H134 1.08, H133 1.08, C128 1.34", "C128": "C127 1.34, C130 1.49, C129 1.49", "N131": "H108 1.03, Mo112 1.79", "H132": "O104 0.99"}, "bader_charges_e": {"O104": -1.47, "H108": 0.35, "C127": -0.1, "C128": -0.02, "N131": -1.03, "H132": 0.62}, "gap_eV": {"r²SCAN+rVV10": 3.11, "HSE06-D3(BJ)": 4.1}, "dipole_e_Å": 0.25, "other_bonds_since_the_reactants": "O104–Mo112 formed"}, {"state": "the surface after the step", "is": "a minimum", "lengths_Å": {"O104–H132": 0.96, "N131–H108": 1.03, "O104–H108": 3.68}, "stiff_vibrations_per_cm": [3333, 3801], "bonded_neighbours_Å": {"O104": "H132 0.96, Si81 1.66, Mo112 2.48", "H108": "N131 1.03", "N131": "H108 1.03, Mo112 1.79", "H132": "O104 0.96"}, "bader_charges_e": {"O104": -1.44, "H108": 0.36, "N131": -1.03, "H132": 0.63}, "gap_eV": {"r²SCAN+rVV10": 3.07, "HSE06-D3(BJ)": 4.07}, "band_edges_from_the_vacuum_eV": {"r²SCAN+rVV10": {"highest_filled": -5.88, "lowest_empty": -2.81}, "HSE06-D3(BJ)": {"highest_filled": -6.53, "lowest_empty": -2.46}}, "dipole_e_Å": 0.13, "other_bonds_since_the_reactants": "O104–Mo112 formed"}, {"state": "the leaving gas", "is": "a molecule of C₄H₈", "bonded_neighbours_Å": {"C127": "H134 1.08, H133 1.08, C128 1.33", "C128": "C127 1.33, C130 1.50, C129 1.50"}, "bader_charges_e": {"C127": -0.05, "C128": -0.01}, "homo_lumo_gap_eV": {"r²SCAN+rVV10": 5.79, "HSE06-D3(BJ)": 6.17}}]}, "structures": {"about": "Positions in Å of the reacting groups and the atoms that hold them, with the vacuum along +z. The slab is periodic in its plane, so two bonded atoms may be printed a cell apart. The minima and saddles are r²SCAN+rVV10's.", "the path's start": "Si81 5.07 12.25 12.77; O104 4.97 11.57 14.25; H108 4.48 10.75 14.32; Mo112 1.37 11.64 15.61; C127 4.04 9.13 17.29; C128 2.54 9.04 17.00; C129 2.25 7.89 16.04; C130 1.77 8.86 18.31; N131 2.10 10.26 16.38; H132 4.60 9.29 16.36; H133 4.27 9.94 17.97; H134 4.39 8.19 17.73; H135 1.18 7.83 15.82; H136 2.80 8.03 15.11; H137 2.57 6.94 16.48; H138 1.95 9.70 18.98; H139 2.08 7.94 18.81; H140 0.69 8.80 18.11", "saddle 1": "Si81 4.99 12.28 12.83; O104 4.62 11.68 14.25; H108 4.39 10.87 15.12; Mo112 2.38 11.68 15.47; C127 5.51 9.48 17.17; C128 3.98 9.49 17.08; C129 3.47 8.11 16.68; C130 3.38 9.90 18.43; N131 3.60 10.46 16.06; H132 5.95 9.20 16.22; H133 5.89 10.47 17.45; H134 5.84 8.76 17.93; H135 2.37 8.10 16.66; H136 3.84 7.83 15.69; H137 3.80 7.36 17.40; H138 3.74 10.88 18.74; H139 3.66 9.17 19.20; H140 2.29 9.93 18.37", "saddle 2": "Si81 5.01 12.20 12.75; O104 4.62 11.46 14.13; H108 2.49 9.75 16.10; Mo112 2.89 11.92 15.36; C127 6.42 10.42 15.79; C128 5.74 9.97 16.93; C129 5.33 8.56 17.05; C130 5.53 10.87 18.09; N131 3.05 10.53 16.48; H132 5.53 10.89 15.04; H133 7.03 11.31 15.91; H134 6.83 9.64 15.15; H135 4.45 8.44 17.67; H136 5.21 8.08 16.08; H137 6.17 8.05 17.55; H138 4.96 11.74 17.76; H139 6.50 11.24 18.45; H140 4.99 10.38 18.90", "the path's end": "Si81 5.06 12.26 12.75; O104 4.71 11.64 14.24; H108 2.45 10.01 16.39; Mo112 2.65 12.10 15.40; C127 7.36 11.34 15.71; C128 6.68 10.73 16.70; C129 6.23 9.31 16.59; C130 6.31 11.42 17.97; N131 2.98 10.86 16.65; H132 5.45 11.54 14.88; H133 7.71 12.36 15.81; H134 7.64 10.81 14.81; H135 5.15 9.24 16.73; H136 6.51 8.86 15.64; H137 6.69 8.72 17.39; H138 5.22 11.45 18.07; H139 6.71 12.43 18.02; H140 6.69 10.86 18.82"}, "notes_on_the_results": {"doubts": ["Another proposed path, which might be lower, came to nothing in DFT. It reacted in another way first.", "This path's product lies 0.8 eV above the lowest that was found in r²SCAN+rVV10, so the rise to it is this path's alone, and the step's may be far lower."]}, "run_times": ["search for the lowest product with the learned potential PET-MAD and D3(BJ), 2 runs (149 to 159 atoms): 745 to 1,005 s each on 16 vCPUs (AMD EPYC).", "first guesses at the step's saddles with the learned potential PET-MAD and D3(BJ), 2 runs (149 to 159 atoms): 502 to 811 s each on 16 vCPUs (AMD EPYC).", "relaxations with a learned potential, and not DFT, 2 runs (137 to 149 atoms): 34 to 63 s each on one shared H100.", "checks of the proposed structures with the learned potential PET-MAD and D3(BJ), 3 runs (149 to 159 atoms): 81 to 423 s each on 8 vCPUs (AMD EPYC, Intel Xeon).", "r²SCAN+rVV10 relaxation in our DFT code, with the learned potential PET-MAD choosing the steps, 11 runs (112 to 149 atoms): 32 to 744 s each on 16 vCPUs (AMD EPYC, Intel Xeon).", "r²SCAN+rVV10 single point in our DFT code, with a search for lower electronic states, 17 runs (112 to 149 atoms): 43 to 431 s each on 16 vCPUs (AMD EPYC, Intel Xeon).", "r²SCAN+rVV10 relaxation of a molecule in our DFT code, with the learned potential PET-MAD choosing the steps (47 atoms): 85 s on 16 vCPUs (Intel Xeon).", "r²SCAN+rVV10 single point of a molecule in our DFT code, with a search for lower electronic states (47 atoms): 122 s on 16 vCPUs (Intel Xeon).", "search for the step's paths with the learned potential PET-MAD and D3(BJ) (149 atoms): 5,122 s on 16 vCPUs (Intel Xeon).", "searches for saddles and their ends with a learned potential, and not DFT, 3 runs (149 atoms): 15 to 188 s each on one shared H100.", "turning groups about their bonds, with no energies: 3 s on 4 vCPUs (AMD EPYC).", "r²SCAN+rVV10 search for saddles and their ends in our DFT code, with the learned potential PET-MAD choosing the steps (149 atoms): 14,304 s on 16 vCPUs (Intel Xeon).", "r²SCAN+rVV10 relaxation of a molecule in our DFT code, with the learned potential PET-MAD choosing the steps (12 atoms): 27 s on 8 vCPUs (Intel Xeon).", "r²SCAN+rVV10 single point of a molecule in our DFT code, with a search for lower electronic states (12 atoms): 55 s on 8 vCPUs (Intel Xeon).", "rev-vdW-DF2 single point in our DFT code, with a search for lower electronic states, 2 runs (137 to 149 atoms): 55 to 90 s each on 16 vCPUs (AMD EPYC, Intel Xeon).", "RPBE single point in our DFT code, with a search for lower electronic states, 2 runs (137 to 149 atoms): 36 to 40 s each on 16 vCPUs (AMD EPYC).", "HSE06-D3(BJ) single point in our DFT code, with a search for lower electronic states, 2 runs (137 to 149 atoms): 191 to 531 s each on 16 vCPUs (AMD EPYC, Intel Xeon).", "ωB97M-V single point in our DFT code, with a search for lower electronic states, 2 runs (137 to 149 atoms): 609 to 2,564 s each on 16 vCPUs (AMD EPYC, Intel Xeon).", "rev-vdW-DF2 single point of a molecule in our DFT code, with a search for lower electronic states (12 atoms): 29 s on 8 vCPUs (Intel Xeon).", "RPBE single point of a molecule in our DFT code, with a search for lower electronic states (12 atoms): 15 s on 8 vCPUs (Intel Xeon).", "HSE06-D3(BJ) single point of a molecule in our DFT code, with a search for lower electronic states (12 atoms): 32 s on 8 vCPUs (Intel Xeon).", "ωB97M-V single point of a molecule in our DFT code, with a search for lower electronic states (12 atoms): 101 s on 8 vCPUs (Intel Xeon).", "rev-vdW-DF2 single points on 5 structures in our DFT code, with a search for lower electronic states (149 atoms): 229 s on 16 vCPUs (AMD EPYC).", "RPBE single points on 5 structures in our DFT code, with a search for lower electronic states (149 atoms): 483 s on 16 vCPUs (Intel Xeon).", "HSE06-D3(BJ) single points on 5 structures in our DFT code, with a search for lower electronic states (149 atoms): 1,508 s on 16 vCPUs (AMD EPYC).", "ωB97M-V single points on 5 structures in our DFT code, with a search for lower electronic states (149 atoms): 8,458 s on 16 vCPUs (Intel Xeon).", "r²SCAN+rVV10 force constants by finite differences in our DFT code, 6 runs (137 to 149 atoms): 659 to 2,532 s each on 16 vCPUs (Intel Xeon).", "r²SCAN+rVV10 force constants by finite differences in our DFT code (12 atoms): 373 s on 8 vCPUs (Intel Xeon)."]}